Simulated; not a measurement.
{"title": "SF₆ breaking its S–F bond, on bare bixbyite In₂O₃(111)", "sort": "an etchant's dissociation", "process": "chemical etching, by neutral molecules or atoms in a vacuum, with no ions, light or solvent", "equation": "the surface + SF₆(g) → F (on 2 In) + SF₅ (on 1 O)", "notation": "A star marks an atom that is bound to the rest of the solid, a dot a dangling bond, and (g) one molecule or atom in the gas.", "surface": "bare bixbyite In₂O₃(111).", "molecules": ["SF₆, sulfur hexafluoride"], "series": [{"series": "A molecule breaks one of its bonds on a bare surface (the surface: bare bixbyite In₂O₃(111))", "what_changes": "the etchant", "here": "SF₆"}, {"series": "A molecule breaks one of its bonds on a bare surface (the etchant: SF₆)", "what_changes": "the surface and its site", "here": "bare bixbyite In₂O₃(111)"}], "method": {"slab": "The slab was cut from the bulk crystal, with 3 trilayers, of which the lowest is held. Its back is bare and relaxed. For this record DFT relaxed all but the 40 held atoms of the slab's 120 (In₄₈O₇₂), in a periodic cell of 14.32 by 14.32 Å at 120° (1.78 nm²) that is 25 Å high. The cell's sides and the held atoms' places were set beforehand, with our DFT code, another plane-wave PAW code.", "dft": "Plane-wave PAW DFT in VASP 6.6.1, with a cutoff of 500 eV, the Γ point alone, Gaussian smearing of 0.01 eV and a dipole correction. Each gas is one molecule in a box, at the same cutoff. The PAW datasets are VASP's F_GW_new, In_d, O_GW_new and S_h, whose projectors are applied in real space on slabs. Structures were converged on r²SCAN+rVV10's own forces, to 0.03 eV/Å unless a doubt says otherwise, by our optimiser, in which a learned potential only chooses the next point. Each energy is then a single point from a fresh start, with its total moment held at a whole number. Where a closed shell on a slab had orbitals that polarise easily, or a narrow gap, a start with opposed moments was tried too, and a triplet if that won, if the gap was narrow or, in r²SCAN+rVV10, if one atom had filled and empty levels close together. A molecule with a small gap was tried at other total moments. Other methods began from r²SCAN+rVV10's moments, and on a slab kept an open shell's total. The lowest state is given, and that search can miss a lower one. The values in HSE06-D3(BJ), rev-vdW-DF2 and RPBE are such single points on r²SCAN+rVV10's structures, and not those methods' own minima or saddles. RPBE has no dispersion term, so can put a state that dispersion binds, as it does a large adsorbed molecule, far too high. Short launches in RPBE start each run, seed its spins, and print the charges of r²SCAN+rVV10's orbitals, which they then hold still. Their energies and forces, of which VASP can warn, aren't used. HSE06's exact exchange is on VASP's coarser grid (PRECFOCK = Fast), which by an estimate puts about 1% of such cases off by 0.02 to 0.05 eV, or over 10% of a small value.", "search": "Paths were searched with the potential PET-MAD (PET-MAD-S 1.6, learned from r²SCAN without spin), with D3(BJ) added. From 9 choices of reacting atoms it relaxed 112 poses with the bonds half made, tried to climb from 21 of them to saddles, and drove the bonds from 10 other starts, and found 10 paths, repeats included. 3 of the lowest paths were then tried in DFT. The record gives one that runs downhill from the gas if there is one, and otherwise the lowest, preferring those without side reactions. Each saddle has a negative curvature in DFT, and was followed down on both sides. A lower path, or another reaction altogether, may exist. Any barrier between the gas and the path's start wasn't searched for in DFT. Beside those counts, a second search from 40 new starts, with another learned potential, offered DFT no further path. The lowest product was sought from poses of the whole gas, and then by 205 relaxations in another learned potential, with the fragments set down at random sites or as in like cases' products. DFT relaxed 5 of the forms that those searches gave. The times that are listed leave out those searches' runs on the potentials.", "zero_point_terms": "They are harmonic, from the vibrations of 15 atoms at and around the reacting bonds, with all the others held. DFT's are from central differences of 0.03 Å, which soften the turning of an X–H, so that a free H₂'s or HF's reads up to about 200i cm⁻¹. "}, "known_errors": ["This sort of step hasn't been checked against measurements. Where 17 saddles from the same search were set against experiments, mostly for small molecules on silicon and metals, r²SCAN+rVV10's energy from the gas was off by 0.38 eV on average (70% of their mean size), and too low in 16. These checks, and any counts of repeated searches, are from calculations in our DFT code, another code. The quickest 26 of 28 steps that were searched afresh in both codes had the same sort of outcome, though in one a search found only a part of the path. Their r²SCAN+rVV10 barriers and other energies differed by a mean 0.018 eV (under 2%), and by at most 0.05 eV but for two reaction energies (0.13 and 0.28 eV), whose searches probably found different products. The other 2 weren't compared.", "In a random 44 steps with a whole barrier, a harder search from another seed moved that by a mean 0.04 eV (3%), and lowered no highest saddle by over 0.05 eV, but in two it found only a barrier 0.3 or 0.5 eV (5 or 48%) higher. Of eight with a partial or stray path, it lowered one by 1.05 eV (75% of those barriers' mean). Of 11 with no barrier, it gave a saddle in one. ", "Energies are electronic ones, extrapolated to no smearing, with no zero-point, thermal or entropy terms and no spin–orbit coupling. They hold for this slab and coverage, and the slab's size wasn't varied for this case.", "The usual search tries only some starts, at nearby pairs of sites, so for a dissociation it can miss a much easier route, such as an attack from another side or by a farther atom."], "doubts": ["Some of these results are doubtful; see the notes after them."], "reacting_bonds": {"mechanism_searched": "One S–F bond parts. The halves were drawn towards open atoms of the surface, but are free to end anywhere, or to part further.", "site_and_mechanism": "with F drawn to In and S to O", "bonds_to_break": ["F122–S121"], "pairs_that_the_search_drew_together": ["In103–F122", "O118–S121"]}, "outcome": "One saddle was found on the path. The lowest product found with no other bond of the gas parted, no halogen in an anion's site and no new bond between anions is F (on 2 In) + SF₅ (on 1 In and 1 O). DFT also met a lower product, in which F122 has taken O119's site, for a reaction energy of -2.89 eV in r²SCAN+rVV10.", "values": [{"quantity": "barrier", "definition": "The energy of the saddle less that of the path's start.", "eV": {"HSE06-D3(BJ)": 2.4, "rev-vdW-DF2": 1.72, "RPBE": 1.79}, "zero_point_term_to_add_eV": {"r²SCAN+rVV10": -0.07}}, {"quantity": "saddle's energy from the gas", "definition": "The energy of the saddle less that of the reactants apart. It's negative where the saddle lies below the gas's level.", "eV": {"HSE06-D3(BJ)": 2.03, "rev-vdW-DF2": 1.43, "RPBE": 2.01}, "zero_point_term_to_add_eV": {"r²SCAN+rVV10": -0.07}}, {"quantity": "reverse barrier", "definition": "The energy of the saddle less that of the path's end.", "eV": {"HSE06-D3(BJ)": 4.15, "rev-vdW-DF2": 3.36, "RPBE": 2.97}, "zero_point_term_to_add_eV": {"r²SCAN+rVV10": -0.07}}, {"quantity": "largest rise", "definition": "Each method's own largest rise from one state to a later one, between the reactants and the products, among the states that it calculated. In r²SCAN+rVV10 it's from the path's start to the saddle.", "eV": {"HSE06-D3(BJ)": 2.4, "rev-vdW-DF2": 1.72, "RPBE": 2.01}, "zero_point_term_to_add_eV": {"r²SCAN+rVV10": -0.07}}, {"quantity": "adsorption energy", "definition": "The energy of the path's start less that of the reactants apart. It's negative where the gas binds, before it reacts. Only places near the reacting sites were searched.", "eV": {"r²SCAN+rVV10": -0.43, "HSE06-D3(BJ)": -0.37, "rev-vdW-DF2": -0.3, "RPBE": 0.22}, "agreement": "The slab's 3 methods with dispersion agree on the sign, and span 0.13 eV, or 30% of r²SCAN+rVV10's value. RPBE, without dispersion, has the opposite sign to r²SCAN+rVV10.", "zero_point_term_to_add_eV": {"r²SCAN+rVV10": 0.0}}, {"quantity": "reaction energy", "definition": "The energy of the path's end less that of the reactants apart. It's negative where the step releases energy. The product is the minimum in which this path ends, and may not be the lowest.", "eV": {"r²SCAN+rVV10": -2.29, "HSE06-D3(BJ)": -2.11, "rev-vdW-DF2": -1.93, "RPBE": -0.97}, "agreement": "The slab's 3 methods with dispersion agree on the sign, and span 0.36 eV, or 16% of r²SCAN+rVV10's value. RPBE, without dispersion, has the same sign as r²SCAN+rVV10.", "zero_point_term_to_add_eV": {"r²SCAN+rVV10": 0.0}}, {"quantity": "reaction energy to the lowest product found", "definition": "The energy of the same bond's splitting, to the lowest product of a separate search over sites and conformers, which a learned potential proposed and DFT relaxed. No path to that product was calculated. This case's series take this value. In it S121 is bonded to O118, F126, F124, F127, F125 and F123; F122 is bonded to In102 and In105.", "eV": {"r²SCAN+rVV10": -2.43, "HSE06-D3(BJ)": -2.28, "rev-vdW-DF2": -2.07, "RPBE": -1.17}, "agreement": "The slab's 3 methods with dispersion agree on the sign, and span 0.36 eV, or 15% of r²SCAN+rVV10's value. RPBE, without dispersion, has the same sign as r²SCAN+rVV10."}], "rate_constants": {"about": "log₁₀ of rates in s⁻¹ over one saddle at one site, by harmonic transition-state theory. Each takes its method's energies, and r²SCAN+rVV10's quantum vibrations of the atoms that the zero-point terms cover, with those under 50 cm⁻¹ raised to that. The spread is that of the methods with dispersion. It isn't the whole error, since tunnelling, other paths, anharmonic motion and the other atoms' entropy are left out. None is given where a barrier is too low for the theory, or from a molecule that the method binds by under 3kT. They haven't been checked against measurements, and aren't rates of growth or etching.", "tables": [{"of": "From the gas over the saddle. It's for a free site and an ideal gas at 1 Torr, and holds while adsorbed molecules mostly desorb again. None is given where they would mostly fill the site.", "rates": [{"celsius": 25, "log10_per_second": {"r²SCAN+rVV10": -22.5, "HSE06-D3(BJ)": -31.7, "rev-vdW-DF2": -21.5, "RPBE": -31.3}, "spread_in_decades": 10.2}, {"celsius": 250, "log10_per_second": {"r²SCAN+rVV10": -11.6, "HSE06-D3(BJ)": -16.8, "rev-vdW-DF2": -11.0, "RPBE": -16.6}, "spread_in_decades": 5.8}, {"celsius": 600, "log10_per_second": {"r²SCAN+rVV10": -5.5, "HSE06-D3(BJ)": -8.6, "rev-vdW-DF2": -5.1, "RPBE": -8.5}, "spread_in_decades": 3.5}]}, {"of": "From the path's start over the saddle. The molecule can desorb instead, so this doesn't rank gases by how readily they react.", "rates": [{"celsius": 25, "log10_per_second": {"r²SCAN+rVV10": -19.0, "HSE06-D3(BJ)": -27.1, "rev-vdW-DF2": -15.7, "RPBE": null}, "spread_in_decades": 11.4}, {"celsius": 250, "log10_per_second": {"r²SCAN+rVV10": -5.3, "HSE06-D3(BJ)": -10.0, "rev-vdW-DF2": -3.4, "RPBE": null}, "spread_in_decades": 6.6}, {"celsius": 600, "log10_per_second": {"r²SCAN+rVV10": 2.0, "HSE06-D3(BJ)": -0.8, "rev-vdW-DF2": 3.1, "RPBE": null}, "spread_in_decades": 3.9}]}, {"of": "Backwards from the path's end over the saddle.", "rates": [{"celsius": 25, "log10_per_second": {"r²SCAN+rVV10": -49.8, "HSE06-D3(BJ)": -56.0, "rev-vdW-DF2": -42.7, "RPBE": -36.2}, "spread_in_decades": 13.3}, {"celsius": 250, "log10_per_second": {"r²SCAN+rVV10": -22.6, "HSE06-D3(BJ)": -26.1, "rev-vdW-DF2": -18.5, "RPBE": -14.8}, "spread_in_decades": 7.6}, {"celsius": 600, "log10_per_second": {"r²SCAN+rVV10": -8.1, "HSE06-D3(BJ)": -10.2, "rev-vdW-DF2": -5.6, "RPBE": -3.4}, "spread_in_decades": 4.6}]}]}, "notes": ["HSE06-D3(BJ)'s values, and any that build on them, are less sure for the saddle, where r²SCAN+rVV10's gap is under 0.3 eV, since exact exchange on so few k-points can open a false gap."], "states": {"about": "All of these are r²SCAN+rVV10's, unless a key names another method. An atom's number is its place in the cell, and a bonded neighbour is any atom within about 1.3 times the sum of the covalent radii, which at a saddle can be a mere contact. Energies count from the surface before the step, with any arriving gas far away. An imaginary wavenumber is from DFT's curvature along a direction that the optimiser's model gave, so its size is roughly a lower limit. An atom's moment is that within its Voronoi cell. A slab's gap and edges are those of the whole thin slab at its k-points, surface states and underside included, so they aren't the material's own. Where a molecule has no bound empty level, its LUMO is a state of its box. The dipole is the whole cell's, and is positive where its positive end is on top. Bader's charges are from VASP's smooth valence density, in basins that critic2 found, and in tests lay up to 0.23 e from those of our DFT code (about 6% of Si's, and 10% of H's). ", "in_order": [{"state": "the surface before the step", "is": "a minimum", "bonded_neighbours_Å": {"In103": "O118 2.11, O83 2.14, O115 2.16, O85 2.16, O88 2.17", "O118": "In103 2.11, In100 2.16, In95 2.16"}, "bader_charges_e": {"In103": 1.86, "O118": -1.22}, "gap_eV": {"r²SCAN+rVV10": 1.39, "HSE06-D3(BJ)": 2.35}, "band_edges_from_the_vacuum_eV": {"r²SCAN+rVV10": {"highest_filled": -6.52, "lowest_empty": -5.13}, "HSE06-D3(BJ)": {"highest_filled": -7.22, "lowest_empty": -4.87}}, "dipole_e_Å": -0.04}, {"state": "the arriving gas", "is": "a molecule of SF₆", "lengths_Å": {"F122–S121": 1.57}, "bonded_neighbours_Å": {"S121": "F124 1.57, F125 1.57, F126 1.57, F127 1.57, F123 1.57, F122 1.57", "F122": "S121 1.57"}, "bader_charges_e": {"S121": 3.95, "F122": -0.66}, "homo_lumo_gap_eV": {"r²SCAN+rVV10": 8.13, "HSE06-D3(BJ)": 9.95}}, {"state": "the path's start", "is": "a minimum", "energy_eV": -0.43, "lengths_Å": {"F122–S121": 1.61, "In103–F122": 2.97, "O118–S121": 4.35}, "bonded_neighbours_Å": {"In103": "O118 2.12, O83 2.14, O85 2.15, O115 2.16, O88 2.17", "O118": "In103 2.12, In100 2.16, In95 2.16", "S121": "F124 1.56, F127 1.56, F123 1.56, F125 1.58, F126 1.59, F122 1.61", "F122": "S121 1.61"}, "bader_charges_e": {"In103": 1.88, "O118": -1.22, "S121": 3.93, "F122": -0.68, "sum over the atoms from the gas": -0.04}, "gap_eV": {"r²SCAN+rVV10": 1.4, "HSE06-D3(BJ)": 2.36}, "dipole_e_Å": 0.2}, {"state": "the saddle", "is": "a saddle", "lengths_Å": {"F122–S121": 2.42, "In103–F122": 2.15, "O118–S121": 2.8}, "bonded_neighbours_Å": {"In103": "F122 2.15, O85 2.16, O88 2.16, O115 2.17, O118 2.18, O83 2.21", "O118": "In103 2.18, In100 2.18, In95 2.19", "S121": "F127 1.56, F124 1.58, F123 1.58, F126 1.58, F125 1.58", "F122": "In103 2.15"}, "bader_charges_e": {"In103": 1.97, "O118": -0.99, "S121": 3.4, "F122": -0.73, "sum over the atoms from the gas": -0.52}, "moments_muB": {"cell": 0.0, "O118": 0.45, "S121": -0.28}, "gap_eV": {"r²SCAN+rVV10": 0.17, "HSE06-D3(BJ)": 1.18}, "dipole_e_Å": -0.08}, {"state": "the path's end", "is": "a minimum", "energy_eV": -2.29, "lengths_Å": {"F122–S121": 3.57, "In103–F122": 2.22, "O118–S121": 1.58}, "bonded_neighbours_Å": {"In103": "O88 2.12, O85 2.12, O115 2.14, O83 2.23, O118 2.39, F122 2.22", "O118": "S121 1.58, In100 2.39, In103 2.39, In95 2.47", "S121": "O118 1.58, F126 1.59, F125 1.59, F127 1.59, F124 1.59, F123 1.62", "F122": "In103 2.22, In97 2.33"}, "bader_charges_e": {"In103": 1.98, "O118": -1.26, "S121": 3.79, "F122": -0.78, "sum over the atoms from the gas": -0.32}, "gap_eV": {"r²SCAN+rVV10": 1.4, "HSE06-D3(BJ)": 2.38}, "dipole_e_Å": -0.33, "other_bonds_since_the_reactants": "In97–F122 formed"}]}, "structures": {"about": "Positions in Å of the reacting groups and the atoms that hold them, with the vacuum along +z. The minima and saddles are r²SCAN+rVV10's. The slab is periodic in its plane, so two bonded atoms may be printed a cell apart.", "the path's start": "O83 12.73 0.96 11.91; O85 10.66 -1.72 12.11; O88 9.05 0.70 12.34; In95 12.52 -2.80 12.88; In97 9.25 -3.31 12.64; In100 14.32 0.00 13.21; In103 11.05 0.19 13.01; O115 10.90 2.25 13.64; O118 12.54 -0.95 14.00; S121 8.89 -1.30 16.33; F122 8.97 -0.30 15.07; F123 8.34 -0.12 17.21; F124 10.35 -0.91 16.70; F125 7.42 -1.67 15.91; F126 9.44 -2.47 15.41; F127 8.81 -2.28 17.54", "the saddle": "O83 12.68 0.92 11.96; O85 10.72 -1.72 12.05; O88 9.02 0.72 12.32; In95 12.52 -2.83 12.81; In97 9.28 -3.22 12.70; In100 14.34 0.02 13.16; In103 10.95 0.15 13.12; O115 10.88 2.25 13.65; O118 12.59 -0.98 13.99; S121 11.46 -1.50 16.50; F122 9.99 -1.02 14.64; F123 10.40 -0.42 16.94; F124 12.56 -0.37 16.50; F125 10.34 -2.61 16.43; F126 12.51 -2.58 16.00; F127 11.77 -1.85 17.99", "the path's end": "O83 12.63 0.84 12.04; O85 10.89 -1.70 12.07; O88 9.00 0.74 12.25; In95 12.54 -2.97 12.72; In97 9.29 -3.09 12.79; In100 14.39 0.05 13.08; In103 10.83 0.13 13.14; O115 10.84 2.21 13.67; O118 12.61 -1.03 14.24; S121 12.59 -1.13 15.82; F122 9.42 -1.22 14.18; F123 11.39 -0.06 15.91; F124 13.64 0.06 15.97; F125 11.53 -2.32 15.79; F126 13.78 -2.19 15.84; F127 12.55 -1.21 17.41"}, "notes_on_the_results": {"doubts": ["Another proposed path, which might be lower, came to nothing in DFT. A self-consistent calculation didn't converge.", "The single point of the saddle, whose energy is the one used, lies 0.17 eV below the run that made its structure, so the two are probably in different electronic states."]}, "run_times": ["search for the step's paths with the learned potential PET-MAD and D3(BJ) (127 atoms): 2,639 s on 16 vCPUs (AMD EPYC).", "starts for a second search with the learned potential PET-MAD and D3(BJ) (127 atoms): 606 s on 8 vCPUs (AMD EPYC).", "searches for saddles and their ends with a learned potential, and not DFT (127 atoms): 203 s on one shared H100.", "r²SCAN+rVV10 relaxation in VASP, with the learned potential PET-MAD choosing the steps, 9 runs (120 to 127 atoms): 629 to 3,310 s each on 32 vCPUs (AMD EPYC, Intel Xeon).", "r²SCAN+rVV10 single point in VASP, after a rough start in RPBE, 12 runs (120 to 127 atoms): 501 to 8,025 s each on 32 vCPUs (AMD EPYC, Intel Xeon).", "r²SCAN+rVV10 relaxation of a molecule in VASP, with the learned potential PET-MAD choosing the steps (7 atoms): 392 s on 8 vCPUs (AMD EPYC).", "r²SCAN+rVV10 single point of a molecule in VASP, after a rough start in RPBE (7 atoms): 112 s on 8 vCPUs (AMD EPYC).", "r²SCAN+rVV10 search for saddles and their ends in VASP, with the learned potential PET-MAD choosing the steps, 2 runs (127 atoms): 30,736 to 89,551 s each on 32 vCPUs (AMD EPYC).", "rev-vdW-DF2 single point in VASP, after a rough start in RPBE, 4 runs (120 to 127 atoms): 483 to 685 s each on 16 vCPUs (AMD EPYC).", "RPBE single point in VASP, after a rough start in RPBE, 4 runs (120 to 127 atoms): 529 to 848 s each on 16 vCPUs (AMD EPYC, Intel Xeon).", "HSE06-D3(BJ) single point in VASP, after a rough start in RPBE, 5 runs (120 to 127 atoms): 1,340 to 15,765 s each on 32 vCPUs (AMD EPYC, Intel Xeon).", "rev-vdW-DF2 single point of a molecule in VASP, after a rough start in RPBE (7 atoms): 43 s on 8 vCPUs (AMD EPYC).", "RPBE single point of a molecule in VASP, after a rough start in RPBE (7 atoms): 21 s on 8 vCPUs (AMD EPYC).", "HSE06-D3(BJ) single point of a molecule in VASP, after a rough start in RPBE (7 atoms): 34 s on 8 vCPUs (Intel Xeon).", "rev-vdW-DF2 single point in VASP, after a rough start in RPBE (127 atoms): 991 s on 32 vCPUs (AMD EPYC).", "RPBE single point in VASP, after a rough start in RPBE (127 atoms): 869 s on 32 vCPUs (AMD EPYC).", "r²SCAN+rVV10 force constants by finite differences in VASP, 4 runs (120 to 127 atoms): 12,314 to 34,660 s each on 32 vCPUs (AMD EPYC, Intel Xeon).", "r²SCAN+rVV10 force constants by finite differences in VASP (7 atoms): 1,352 s on 8 vCPUs (Intel Xeon)."]}